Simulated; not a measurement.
{"material": "amorphous SiO₂/largely crystalline HfO₂ with an oxide layer of P, at 3.6×10¹⁴ cations/cm²", "family": "thinner and thicker dipole layers between amorphous silica and largely crystalline hafnia", "design": {"dopant": "P", "codopant": null, "share": 50, "cations": 4}, "added_cations_1e14_per_cm2": {"P": 3.63}, "method": "Learned potentials made this structure. NEP89 quenched the two films, and PET-MAD relaxed them, and then, with every mass set to 25 u, melted the middle of the stack at 5000 K, held it at 3200 K for 4.5 ps, cooled it to 1400 K in 9 ps and then to 100 K, and relaxed it. r²SCAN at 500 eV (PAW, Γ point, dipole correction) then relaxed it for up to 12 steps, towards 0.12 eV/Å. Atoms tagged 0 stayed where the potentials put them, and those tagged 2 moved as one body. The undoped stacks' and crystalline oxides' values were calculated beforehand in the DFT code, with the same PAW files. A threshold shift is the vacuum step of a blank, which is the same stack with a layer of HfO₂, less this stack's. In trials with P alone, at eight cations a cell, no chain of bonds joined the silica to the hafnia in 3 of 16 cells. The shift of such a cell is that of two separate faces with the oxide between them, and not of a bonded gate stack. The blank's layer has as many cations as this one. What HSE06 adds to the blank is taken from a blank with eight. No cell was tested for whether bonds still join the silica to the hafnia.", "check_against_measurements": "At this dose the method failed its check. With La, Al and Y, mean shifts from the blank were 0.165 V off, where predicting no shift gives 0.166, though the three came out in the measured order. From the stack with no layer, which wasn't the check's zero, they were 0.05 V off. The measured values were interpolated or scaled from other doses, and the other elements and quantities are unchecked at this one. No measured shift was compared for P.", "limits": "There is no silicon channel, gate metal or fixed charge, and the layer was put at the interface by hand. The potentials have no explicit long-range electrostatics. PET-MAD's energies favour large dipoles more than r²SCAN's do, so it probably exaggerates differences between layers. The slab's free faces can set its gap. The melt's height is fixed by an assumed volume for each oxide, which the added thickness mostly repeats.", "note": "This is one small glass. Its step scatters from glass to glass by 0.6 to 1.2 V, depending on the layer, so only the mean of many is a prediction. A state's shares are as the DFT code divides it among the atoms, and another division would give other shares.", "zero_of_the_shifts": "The blank only adds HfO₂ to HfO₂, which should shift nothing, yet its vacuum step lies 0.21 ± 0.05 V from that of the stack with no layer, for an unknown cause. So the zero of these shifts is unsure by about that much, and those from the blank were mostly more negative than the measured ones.", "threshold_shift_of_all_cells_V": {"mean": -0.43, "standard_error": 0.091, "cells": 123, "mean_from_the_stack_with_no_layer": -0.207}, "r2SCAN": {"vacuum_step_hafnia_less_silica_eV": -1.028, "slab_gap_eV": 4.207, "highest_filled_state_shares": {"O": 0.96, "Si": 0.0, "Hf": 0.04, "P": 0.0}, "lowest_empty_state_shares": {"O": 0.39, "Si": 0.0, "Hf": 0.61, "P": 0.0}, "threshold_shift_V": 0.364, "largest_force_left_eV_per_angstrom": 0.061, "dopants": {"P": {"effective_coordination_number": 3.97, "oxygen_bond_angstrom": 1.541, "share_of_its_oxygens_on_Si": 0.06, "share_of_its_oxygens_on_Hf": 0.94}}, "Si_O_Si_bridges": 46, "oxygens_on_one_Si": 4, "O_O_bonds": 0}, "structure_from_the_learned_potentials": {"cell_angstrom": [10.5, 10.5, 28.0], "elements": "O Si Si O Si Si O O O O O O O O Si Si O Si O O Si O Si O O O O O O O O O Si Si Si Si O Si O O O O O O O O O Si Si Si O O Si O Si Si Si O O Si O Si O O O O O O O O Si O O O O Hf O Hf Hf O O Hf O O Hf O O O O O O O O O Hf O O O O Hf Hf O Hf Hf Hf O O Hf O Hf O O Hf Hf Hf O Hf O Hf Hf O Hf O O O O O O O O O O O O Hf O O Hf O O Hf Hf O O O O P O O O O O O P P P O O", "tags": "00111101010010011110101010000111100000111001111110000100010111100000100121211221211121122222111212121221122221222221121211111112212111122221121211111111111111", "positions_angstrom": [[3.792, 8.636, 7.482], [7.759, 6.128, 5.749], [9.615, 1.415, 9.357], [5.04, 7.118, 12.432], [0.006, 8.811, 8.804], [2.265, 9.438, 10.737], [2.529, 9.743, 5.553], [4.359, 5.108, 9.704], [0.84, 8.974, 7.356], [9.606, 7.447, 8.748], [9.82, 1.981, 7.884], [0.315, 0.647, 5.864], [0.026, 8.348, 14.231], [5.934, 2.507, 5.458], [5.158, 8.145, 8.223], [5.978, 0.63, 11.721], [8.868, 3.392, 12.129], [3.231, 0.969, 8.844], [4.6, 1.367, 12.198], [5.305, 6.587, 7.841], [1.652, 1.727, 11.092], [7.894, 6.068, 7.36], [5.359, 4.176, 10.6], [7.062, 10.428, 5.412], [8.311, 2.325, 9.87], [6.581, 5.103, 5.3], [7.075, 1.338, 7.61], [5.059, 8.904, 5.175], [7.426, 7.683, 5.34], [5.212, 8.201, 9.836], [1.851, 6.745, 13.951], [6.267, 0.528, 10.111], [8.282, 3.815, 10.645], [0.003, 4.905, 5.887], [1.467, 10.311, 6.637], [2.9, 5.617, 5.682], [6.392, 8.9, 7.48], [5.436, 4.038, 5.766], [4.536, 3.921, 11.95], [6.884, 4.615, 10.963], [0.204, 1.968, 10.43], [0.161, 3.307, 5.734], [8.515, 2.015, 5.561], [5.731, 2.924, 9.677], [1.631, 0.166, 11.559], [2.74, 2.063, 9.921], [3.265, 8.587, 11.699], [8.506, 2.119, 13.109], [6.067, 1.571, 8.885], [7.073, 1.446, 5.992], [10.377, 5.223, 7.486], [4.625, 1.343, 8.19], [3.629, 8.592, 5.846], [9.01, 4.92, 9.663], [6.535, 8.962, 5.841], [9.963, 1.967, 6.264], [4.356, 5.309, 8.105], [2.193, 2.608, 12.321], [9.2, 5.596, 5.166], [3.792, 2.707, 12.713], [3.286, 10.067, 9.648], [4.92, 8.341, 11.415], [9.706, 10.249, 9.211], [1.372, 5.433, 5.214], [4.016, 4.548, 5.095], [2.956, 5.472, 7.307], [5.168, 4.098, 7.381], [2.117, 0.875, 7.711], [9.712, 1.092, 13.441], [3.246, 7.139, 5.274], [9.157, 5.873, 8.339], [7.214, 1.374, 12.458], [4.314, 7.388, 22.906], [2.739, 9.559, 17.229], [0.817, 10.202, 22.86], [6.672, 1.07, 18.468], [0.583, 3.695, 19.036], [0.816, 3.582, 21.371], [4.317, 8.834, 21.383], [3.05, 3.417, 18.462], [6.068, 4.997, 20.889], [2.453, 7.604, 18.097], [5.009, 8.778, 14.918], [4.024, 8.857, 19.286], [4.316, 3.581, 21.373], [7.734, 4.454, 16.375], [6.225, 9.587, 17.539], [6.068, 10.247, 20.899], [0.816, 4.948, 22.846], [7.814, 10.202, 22.86], [7.818, 4.949, 22.846], [2.566, 4.996, 20.89], [7.842, 2.503, 19.26], [1.108, 8.586, 10.001], [3.38, 3.108, 16.185], [7.814, 2.144, 22.901], [9.39, 2.626, 16.781], [7.814, 7.389, 22.904], [6.956, 2.003, 16.675], [6.065, 6.244, 22.476], [6.757, 8.927, 15.672], [4.314, 2.142, 22.904], [0.816, 8.836, 21.386], [8.678, 6.392, 16.594], [5.918, 7.998, 18.779], [2.567, 2.467, 21.088], [9.566, 7.721, 21.094], [7.816, 8.835, 21.384], [9.565, 10.248, 20.904], [9.72, 10.064, 14.76], [6.065, 7.721, 21.093], [2.565, 10.248, 20.901], [9.565, 6.242, 22.476], [9.564, 1.0, 22.485], [2.566, 6.244, 22.476], [1.098, 1.067, 18.794], [9.55, 8.807, 18.442], [0.816, 2.144, 22.9], [9.783, 1.93, 18.711], [6.065, 0.996, 22.482], [6.894, 6.542, 17.875], [2.928, 0.32, 18.926], [1.605, 4.025, 16.656], [4.691, 1.197, 18.731], [1.011, 8.713, 19.148], [7.063, 6.943, 15.398], [8.917, 8.605, 16.461], [9.565, 2.469, 21.09], [4.32, 10.2, 22.857], [0.727, 0.04, 16.047], [4.317, 4.948, 22.846], [7.787, 10.173, 14.631], [8.082, 2.785, 14.583], [9.654, 6.85, 18.175], [5.558, 5.763, 16.42], [9.567, 4.996, 20.888], [6.064, 2.468, 21.089], [7.815, 3.583, 21.371], [2.566, 7.722, 21.093], [4.393, 6.951, 17.662], [3.787, 7.598, 13.948], [2.566, 0.999, 22.483], [7.784, 8.609, 19.357], [0.816, 7.388, 22.905], [2.952, 1.142, 16.224], [8.753, 0.292, 18.202], [2.256, 10.294, 15.915], [1.444, 7.553, 16.282], [5.021, 3.935, 16.741], [4.264, 6.054, 15.001], [3.792, 2.971, 14.283], [5.778, 9.561, 12.063], [1.904, 5.738, 18.442], [8.038, 2.961, 16.125], [1.781, 4.227, 18.2], [0.774, 7.159, 14.927], [2.586, 9.564, 14.658], [10.194, 6.115, 15.24]]}, "structure_after_r2SCAN": {"cell_angstrom": [10.5, 10.5, 28.0], "elements": "O Si Si O Si Si O O O O O O O O Si Si O Si O O Si O Si O O O O O O O O O Si Si Si Si O Si O O O O O O O O O Si Si Si O O Si O Si Si Si O O Si O Si O O O O O O O O Si O O O O Hf O Hf Hf O O Hf O O Hf O O O O O O O O O Hf O O O O Hf Hf O Hf Hf Hf O O Hf O Hf O O Hf Hf Hf O Hf O Hf Hf O Hf O O O O O O O O O O O O Hf O O Hf O O Hf Hf O O O O P O O O O O O P P P O O", "tags": "00111101010010011110101010000111100000111001111110000100010111100000100121211221211121122222111212121221122221222221121211111112212111122221121211111111111111", "positions_angstrom": [[3.792, 8.636, 7.482], [7.759, 6.128, 5.749], [9.608, 1.401, 9.349], [5.023, 7.034, 12.354], [0.008, 8.804, 8.799], [2.27, 9.432, 10.719], [2.529, 9.743, 5.553], [4.359, 5.086, 9.699], [0.84, 8.974, 7.356], [9.606, 7.442, 8.752], [9.82, 1.981, 7.884], [0.315, 0.647, 5.864], [-0.012, 8.244, 14.058], [5.934, 2.507, 5.458], [5.158, 8.145, 8.223], [5.963, 0.565, 11.662], [8.857, 3.35, 12.1], [3.231, 0.974, 8.842], [4.573, 1.297, 12.094], [5.305, 6.587, 7.841], [1.639, 1.719, 11.08], [7.894, 6.068, 7.36], [5.362, 4.156, 10.592], [7.062, 10.428, 5.412], [8.296, 2.304, 9.848], [6.581, 5.103, 5.3], [7.075, 1.338, 7.61], [5.059, 8.904, 5.175], [7.426, 7.683, 5.34], [5.216, 8.192, 9.823], [1.779, 6.627, 13.678], [6.265, 0.461, 10.059], [8.275, 3.797, 10.625], [0.003, 4.905, 5.887], [1.467, 10.311, 6.637], [2.9, 5.617, 5.682], [6.392, 8.9, 7.48], [5.436, 4.038, 5.766], [4.54, 3.873, 11.935], [6.883, 4.606, 10.947], [0.189, 1.954, 10.427], [0.161, 3.307, 5.734], [8.515, 2.015, 5.561], [5.744, 2.895, 9.686], [1.63, 0.156, 11.54], [2.719, 2.069, 9.905], [3.266, 8.559, 11.665], [8.481, 2.05, 13.034], [6.07, 1.551, 8.881], [7.073, 1.446, 5.992], [10.377, 5.223, 7.486], [4.625, 1.343, 8.19], [3.629, 8.592, 5.846], [9.001, 4.903, 9.646], [6.535, 8.962, 5.841], [9.963, 1.967, 6.264], [4.356, 5.309, 8.105], [2.194, 2.588, 12.311], [9.2, 5.596, 5.166], [3.805, 2.634, 12.659], [3.294, 10.072, 9.642], [4.917, 8.299, 11.394], [9.707, 10.238, 9.198], [1.372, 5.433, 5.214], [4.016, 4.548, 5.095], [2.956, 5.472, 7.307], [5.168, 4.098, 7.381], [2.117, 0.875, 7.711], [9.67, 1.004, 13.362], [3.246, 7.139, 5.274], [9.157, 5.873, 8.339], [7.192, 1.327, 12.37], [4.267, 7.023, 22.733], [2.662, 9.364, 17.068], [0.769, 9.837, 22.688], [6.579, 0.882, 18.351], [0.526, 3.452, 18.849], [0.769, 3.217, 21.198], [4.269, 8.469, 21.211], [2.985, 3.202, 18.32], [6.021, 4.632, 20.716], [2.411, 7.376, 17.888], [4.936, 8.562, 14.893], [3.943, 8.593, 19.107], [4.268, 3.216, 21.2], [7.694, 4.284, 16.296], [6.18, 9.437, 17.39], [6.021, 9.882, 20.726], [0.768, 4.583, 22.673], [7.766, 9.837, 22.688], [7.771, 4.584, 22.673], [2.519, 4.631, 20.717], [7.78, 2.328, 19.103], [1.118, 8.578, 9.983], [3.372, 2.939, 16.108], [7.766, 1.779, 22.729], [9.308, 2.394, 16.638], [7.766, 7.024, 22.732], [6.859, 1.841, 16.561], [6.018, 5.879, 22.303], [6.734, 8.729, 15.532], [4.266, 1.777, 22.731], [0.769, 8.471, 21.213], [8.641, 6.219, 16.362], [5.857, 7.838, 18.586], [2.519, 2.102, 20.916], [9.519, 7.356, 20.922], [7.768, 8.47, 21.212], [9.517, 9.883, 20.732], [9.649, 9.925, 14.626], [6.018, 7.356, 20.92], [2.518, 9.883, 20.729], [9.518, 5.878, 22.303], [9.517, 0.636, 22.312], [2.518, 5.879, 22.303], [0.988, 0.798, 18.697], [9.495, 8.605, 18.294], [0.768, 1.779, 22.728], [9.702, 1.713, 18.574], [6.018, 0.632, 22.31], [6.854, 6.489, 17.572], [2.825, 0.063, 18.806], [1.57, 3.848, 16.498], [4.591, 0.963, 18.629], [0.973, 8.446, 18.971], [7.048, 6.758, 15.125], [8.877, 8.46, 16.293], [9.517, 2.104, 20.918], [4.272, 9.835, 22.685], [0.661, -0.119, 15.92], [4.269, 4.583, 22.674], [7.712, 10.001, 14.47], [7.98, 2.666, 14.488], [9.607, 6.665, 17.955], [5.505, 5.613, 16.198], [9.519, 4.631, 20.716], [6.016, 2.104, 20.917], [7.767, 3.218, 21.199], [2.519, 7.357, 20.921], [4.345, 6.746, 17.478], [3.716, 7.46, 13.84], [2.518, 0.634, 22.311], [7.738, 8.346, 19.187], [0.768, 7.023, 22.732], [2.884, 0.979, 16.097], [8.643, 0.092, 18.094], [2.19, 10.14, 15.777], [1.439, 7.337, 16.045], [4.989, 3.814, 16.662], [4.145, 5.859, 14.833], [3.875, 2.806, 14.234], [5.78, 9.504, 12.049], [1.847, 5.525, 18.31], [7.956, 2.788, 16.029], [1.722, 4.02, 18.047], [0.728, 7.016, 14.69], [2.533, 9.435, 14.507], [10.14, 5.98, 14.984]]}, "run_times": ["melt and quench of 2 cells with the learned potential PET-MAD, 64 runs (158 atoms): 2,179 to 6,415 s each on 4 vCPUs (AMD EPYC, Intel Xeon).", "r²SCAN relaxation, 128 runs (158 atoms): 103 to 735 s each on 16 vCPUs (AMD EPYC, Intel Xeon).", "HSE06 single point, 4 runs (158 atoms): 361 to 470 s each on 16 vCPUs (AMD EPYC)."]}